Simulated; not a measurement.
{"formula": "V6MnAl", "space_group": "Amm2", "property": "orbital make-up of the electronic states", "method": {"name": "r²SCAN, with Löwdin's projections of the states", "program": "our DFT code", "known_error": "In our tests on 61 crystals, our DFT code and VASP agreed within 0.05 eV on a centre and 1 point on a share nine times in ten, but another choice of orbitals often changes a share by 10 to 60% of itself, and typically moves a centre by 0.1 eV, or by 0.3 for an early metal's d and 0.7 for a metal's p."}, "notes": ["Our DFT code projects the states on free atoms' orbitals, made orthogonal by Löwdin's method, and our own script averages over energy, so counts and shares are approximate.", "A shell's centre is the mean energy of the middle 80% of its filled states, over all its element's atoms, and its marks are the means around their 10% and 90% points. Its count includes its share of the bonds, so a formally empty shell has one too.", "Energies are from the Fermi level, and states are counted down to −12 eV, or −17 for V 3d and Al 3p. A shell may have gaps between its marks, so its centre is a mean and needn't be a level. Weight in a distant band can pull a mark far out, and the centre too.", "Densities of states are of both spins, and are converged to about 5%, except beside narrow peaks and in dips. Those at the Fermi level are averaged over about 0.1 eV, so beside a steep edge they take in its tail.", "The rest of the states lies in shells that aren't named, such as most elements' outer s, or in no orbital, as between the atoms. Most metals' empty p shells aren't projected on, so their neighbours' counts and shares take in part of that weight.", "The remaining notes are on the crystal's structure and ground state.", "r²SCAN can give a metal moments that are too large, or that the real one lacks, and can choose the wrong order."], "structure": {"cell": {"a": 4.155, "b": 5.974, "c": 8.516}, "sites": [["V", "2a", 0, 0, 0], ["V", "2b", 0.5, 0, 0.259], ["V", "4d", 0, 0.2322, 0.2576], ["V", "4e", 0.5, 0.247, 0.5084], ["Mn", "2a", 0, 0, 0.5172], ["Al", "2b", 0.5, 0, 0.7609]], "relaxed_in": "r²SCAN", "starting_structure": "a calculated one from the Alexandria database"}, "values": {"filled_shells": {"V 3d": {"electrons_per_atom": 4.0, "centre_eV": -1.41, "lower_mark_eV": -3.1, "upper_mark_eV": -0.3}, "Mn 3d": {"electrons_per_atom": 5.8, "centre_eV": -1.95, "lower_mark_eV": -3.2, "upper_mark_eV": -0.6}, "Al 3p": {"electrons_per_atom": 2.7, "centre_eV": -2.77, "lower_mark_eV": -4.8, "upper_mark_eV": -0.7}}, "states_at_the_fermi_level_per_eV_per_atom": 0.98, "mean_states_per_eV_per_atom_in_ranges_from_the_fermi_level": {"−1.5 to 0 eV": 1.49, "−0.3 to 0 eV": 1.32, "0 to 0.3 eV": 0.72, "0 to 1.5 eV": 0.83}, "shares_at_the_fermi_level_percent": {"V 3d": 73, "Mn 3d": 9, "Al 3p": 4, "the rest": 14}, "states_at_the_fermi_level_per_eV_per_atom_of_its_element": {"V 3d": 0.95, "Mn 3d": 0.71, "Al 3p": 0.33}}, "ground_state": {"method": "r²SCAN", "program": "our DFT code", "energy_above_hull_meV_per_atom": 95, "magnetic_order": "ferrimagnetic"}, "notes_on_the_results": {"notes": ["Within 1.5 eV of the Fermi level the density of states, per eV and atom and averaged over about 0.1 eV, is highest (1.80) at −0.55 eV. It stays above half of that from −2.98 to +0.03 eV, which reaches beyond those 1.5 eV. Within 1.5 eV of the Fermi level it is lowest (0.50) at +0.35 eV."]}, "run_times": {"this_property": ["Our DFT code, r²SCAN single point with density of states (8 atoms, 441 k-points, 3,136-point k-mesh for the density of states, spin-polarised): 1.8 min on 16 vCPUs (AMD EPYC)."]}}